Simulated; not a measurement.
{"formula": "LuCoO2", "space_group": "R-3m", "property": "altermagnetism and spin splitting", "method": {"name": "r²SCAN+U (U = 2.3 eV on Co)", "program": "dft", "known_error": "Its classing of a given order agreed with a second analysis for all 137 antiferromagnets in our tests, so it is as sure as the calculated order and structure."}, "notes": ["These values belong to the calculated collinear order, which may well not be the real one, and another order would have others.", "The remaining notes are on the crystal's structure and ground state.", "In our tests on oxides, the gap in r²SCAN with a U missed measured ones by 0.5 eV on average, and was about as often too wide as too narrow.", "r²SCAN+U can choose the wrong magnetic order, or give one to a crystal that really has none."], "caution": "The crystal's structure or ground state is in some doubt; see the notes after the results.", "structure": {"cell": {"a": 3.444, "c": 17.181}, "sites": [["Lu", "3a", 0, 0, 0], ["Co", "3b", 0, 0, 0.5], ["O", "6c", 0, 0, 0.3924]], "relaxed_in": "r²SCAN+U (U = 2.3 eV on Co)", "starting_structure": "a calculated one from the Alexandria database"}, "values": {"is_altermagnet": false, "largest_spin_moment_within_a_sphere_μB": 1.84}, "ground_state": {"method": "r²SCAN+U", "program": "dft", "energy_above_hull_meV_per_atom": 227, "magnetic_order": "antiferromagnetic"}, "notes_on_the_results": {"notes": ["In the calculated order, spins are opposed in 2/3 of the Co–Co pairs at 3.44 Å. The real crystal's pattern can be another.", "It isn't an altermagnet, since a translation takes one spin's atoms to the other's, which makes the two spins' bands the same at every k-point. None of the orders that were searched is one.", "The remaining notes are on the crystal's structure and ground state.", "The lowest calculated mixture of competing phases rests on the fitted energy of Co, with which that metal's compounds are usually off by 0.1 eV for each of its atoms, and seldom by over 0.3. Alloys and other metal-rich compounds of Co are left out in r²SCAN+U, and one of them might lower the mixture."]}}